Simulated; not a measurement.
{"material": "amorphous SiO₂/largely crystalline HfO₂ with an oxide layer of Ta, at 3.6×10¹⁴ cations/cm²", "family": "thinner and thicker dipole layers between amorphous silica and largely crystalline hafnia", "design": {"dopant": "Ta", "codopant": null, "share": 50, "cations": 4}, "added_cations_1e14_per_cm2": {"Ta": 3.63}, "method": "Learned potentials made this structure. NEP89 quenched the two films, and PET-MAD relaxed them, and then, with every mass set to 25 u, melted the middle of the stack at 5000 K, held it at 3200 K for 4.5 ps, cooled it to 1400 K in 9 ps and then to 100 K, and relaxed it. r²SCAN at 500 eV (PAW, Γ point, dipole correction) then relaxed it for up to 12 steps, towards 0.12 eV/Å. Atoms tagged 0 stayed where the potentials put them, and those tagged 2 moved as one body. The undoped stacks' and crystalline oxides' values were calculated beforehand in the DFT code, with the same PAW files. A threshold shift is the vacuum step of a blank, which is the same stack with a layer of HfO₂, less this stack's. The blank's layer has as many cations as this one. What HSE06 adds to the blank is taken from a blank with eight. No cell was tested for whether bonds still join the silica to the hafnia.", "check_against_measurements": "At this dose the method failed its check. With La, Al and Y, mean shifts from the blank were 0.165 V off, where predicting no shift gives 0.166, though the three came out in the measured order. From the stack with no layer, which wasn't the check's zero, they were 0.05 V off. The measured values were interpolated or scaled from other doses, and the other elements and quantities are unchecked at this one. Measured with Ta alone, in other stacks: about +0.1 V from a cap of unknown dose (Sato et al., VLSI Symposium 2008).", "limits": "There is no silicon channel, gate metal or fixed charge, and the layer was put at the interface by hand. The potentials have no explicit long-range electrostatics. PET-MAD's energies favour large dipoles more than r²SCAN's do, so it probably exaggerates differences between layers. The slab's free faces can set its gap. The melt's height is fixed by an assumed volume for each oxide, which the added thickness mostly repeats.", "note": "This is one small glass. Its step scatters from glass to glass by 0.6 to 1.2 V, depending on the layer, so only the mean of many is a prediction. A state's shares are as the DFT code divides it among the atoms, and another division would give other shares.", "zero_of_the_shifts": "The blank only adds HfO₂ to HfO₂, which should shift nothing, yet its vacuum step lies 0.21 ± 0.05 V from that of the stack with no layer, for an unknown cause. So the zero of these shifts is unsure by about that much, and those from the blank were mostly more negative than the measured ones.", "threshold_shift_of_all_cells_V": {"mean": -0.264, "standard_error": 0.068, "cells": 128, "mean_from_the_stack_with_no_layer": -0.051}, "r2SCAN": {"vacuum_step_hafnia_less_silica_eV": -0.918, "slab_gap_eV": 3.854, "highest_filled_state_shares": {"O": 0.94, "Si": 0.0, "Hf": 0.05, "Ta": 0.0}, "lowest_empty_state_shares": {"O": 0.36, "Si": 0.02, "Hf": 0.06, "Ta": 0.56}, "threshold_shift_V": -0.957, "largest_force_left_eV_per_angstrom": 0.069, "dopants": {"Ta": {"effective_coordination_number": 4.63, "oxygen_bond_angstrom": 1.909, "share_of_its_oxygens_on_Si": 0.35, "share_of_its_oxygens_on_Hf": 0.53}}, "Si_O_Si_bridges": 40, "oxygens_on_one_Si": 16, "O_O_bonds": 0}, "structure_from_the_learned_potentials": {"cell_angstrom": [10.5, 10.5, 28.0], "elements": "O Si Si Si O O O Si O O O Si Si O Si O Si Si Si O Si O O Si O O O Si Si O O O O O Si O O Si O O Si O O O O Si O O Si O O O O Si O Si O O O Si Si O O Si O O O O O O O O Hf O O Hf O O O O Hf O O Hf Hf O Hf O O O Hf O Hf O O O O O Hf O Hf O O O Hf O O Hf O O Hf Hf O O Hf O O O O Hf Hf O O O O Hf O Hf O O Hf O O O Hf O O O Hf O Hf O O Hf O Ta O Ta O Ta O Ta O O O O O O", "tags": "11100011111001000110111001011001110001011000001100101011000001110010000121212211121221122211111221212111221211112122221122111122221211222222112111111111111111", "positions_angstrom": [[4.581, 8.706, 15.87], [4.555, 2.184, 10.594], [6.688, 6.977, 9.062], [1.159, 3.825, 5.884], [6.919, 7.622, 5.9], [6.469, 1.469, 6.121], [10.015, 4.321, 9.842], [8.424, 4.482, 10.27], [2.074, 9.434, 16.992], [8.158, 0.868, 11.114], [7.653, 5.753, 9.589], [8.874, 3.632, 6.209], [10.361, 4.846, 8.385], [9.433, 1.52, 15.437], [3.841, 4.795, 5.688], [1.033, 4.197, 7.471], [7.846, 0.888, 6.799], [7.423, 1.492, 9.795], [3.365, 10.08, 10.092], [4.77, 3.497, 5.289], [4.86, 7.967, 17.31], [0.009, 0.886, 10.348], [10.114, 10.34, 12.756], [8.081, 8.376, 6.784], [1.217, 0.791, 8.121], [5.711, 5.728, 15.447], [1.856, 8.238, 7.302], [0.144, 1.55, 16.58], [0.701, 10.35, 9.342], [8.982, 2.022, 6.503], [10.392, 9.069, 8.753], [5.475, 7.857, 13.034], [5.832, 7.347, 10.394], [4.116, 3.572, 14.616], [2.26, 1.358, 7.018], [3.602, 4.779, 7.287], [3.718, 9.927, 8.511], [9.672, 1.034, 11.727], [2.317, 4.683, 5.096], [7.74, 3.091, 9.823], [9.813, 4.081, 12.821], [7.567, 8.204, 8.343], [1.594, 2.268, 5.869], [10.159, 4.002, 5.258], [4.715, 6.122, 5.366], [6.066, 3.047, 6.172], [6.439, 7.618, 17.17], [5.82, 1.391, 9.972], [0.318, 7.854, 7.777], [0.245, 6.421, 8.551], [2.073, 9.925, 13.889], [8.157, 9.908, 6.242], [0.759, 4.92, 12.558], [4.162, 3.597, 8.229], [9.954, 2.492, 12.425], [4.807, 7.795, 11.572], [7.372, 3.883, 5.648], [3.384, 2.216, 7.83], [7.768, 0.681, 8.384], [3.17, 9.232, 7.135], [5.41, 7.195, 6.376], [4.191, 3.605, 9.843], [8.635, 4.698, 11.862], [0.577, 9.359, 13.651], [5.585, 6.609, 7.891], [2.811, 0.039, 6.242], [1.84, 9.583, 10.222], [9.612, 7.793, 6.656], [8.996, 4.578, 7.532], [4.389, 8.449, 6.444], [5.712, 3.369, 7.744], [3.337, 1.143, 10.494], [4.137, 0.038, 22.476], [0.852, 7.897, 12.848], [5.61, 0.039, 21.091], [2.775, 10.319, 18.754], [2.845, 8.796, 22.848], [8.13, 7.037, 20.897], [8.254, 4.395, 16.756], [9.398, 8.702, 18.675], [3.743, 5.009, 15.865], [8.133, 3.538, 20.898], [6.7, 3.938, 13.665], [4.137, 3.539, 22.479], [6.722, 5.291, 21.382], [7.017, 8.873, 19.325], [3.056, 10.472, 15.512], [5.605, 7.04, 21.089], [0.038, 1.788, 22.899], [0.038, 8.79, 22.901], [2.169, 3.45, 18.251], [7.068, 5.346, 19.233], [8.313, 3.653, 18.83], [4.147, 8.611, 18.638], [1.966, 5.178, 19.245], [2.884, 0.04, 20.89], [5.285, 8.787, 22.904], [1.655, 1.39, 16.006], [9.389, 3.538, 22.479], [1.909, 1.634, 19.122], [1.471, 5.293, 21.377], [10.175, 0.21, 17.434], [9.738, 5.118, 18.805], [9.047, 1.843, 19.111], [1.475, 1.791, 21.375], [0.353, 7.042, 21.086], [7.857, 6.62, 14.408], [6.725, 1.789, 21.384], [7.149, 0.472, 17.218], [7.068, 1.284, 13.652], [5.523, 1.979, 17.483], [2.555, 7.051, 18.765], [5.609, 3.54, 21.092], [1.111, 6.904, 17.374], [1.474, 8.791, 21.374], [0.358, 0.04, 21.085], [0.036, 5.29, 22.901], [5.283, 5.29, 22.905], [1.569, 8.755, 19.312], [10.292, 5.265, 16.96], [9.387, 7.039, 22.478], [8.135, 0.033, 20.898], [6.525, 2.481, 15.811], [10.41, 8.978, 15.062], [0.169, 3.007, 17.36], [0.097, 8.623, 17.02], [2.882, 3.541, 20.894], [9.392, 0.037, 22.478], [8.096, 5.291, 22.852], [8.098, 1.791, 22.853], [8.426, 10.494, 18.798], [2.842, 5.295, 22.848], [1.859, 4.622, 16.566], [3.982, 6.543, 17.363], [6.723, 8.789, 21.382], [2.878, 7.048, 20.892], [0.357, 3.541, 21.086], [2.846, 1.792, 22.847], [4.134, 7.041, 22.477], [5.286, 1.789, 22.904], [6.326, 7.833, 14.831], [6.522, 2.291, 19.098], [8.096, 8.788, 22.855], [7.922, 7.169, 18.646], [9.403, 4.387, 14.365], [7.496, 4.912, 15.018], [4.062, 3.504, 17.477], [1.937, 6.398, 12.792], [7.486, 9.453, 15.005], [5.441, 2.434, 13.882], [2.717, 6.174, 14.399], [7.695, 0.784, 15.324], [9.158, 6.968, 16.887], [3.434, 6.813, 11.689], [4.093, 0.618, 17.47], [4.802, 2.517, 12.133], [4.617, 0.922, 14.733], [4.283, 9.252, 11.108]]}, "structure_after_r2SCAN": {"cell_angstrom": [10.5, 10.5, 28.0], "elements": "O Si Si Si O O O Si O O O Si Si O Si O Si Si Si O Si O O Si O O O Si Si O O O O O Si O O Si O O Si O O O O Si O O Si O O O O Si O Si O O O Si Si O O Si O O O O O O O O Hf O O Hf O O O O Hf O O Hf Hf O Hf O O O Hf O Hf O O O O O Hf O Hf O O O Hf O O Hf O O Hf Hf O O Hf O O O O Hf Hf O O O O Hf O Hf O O Hf O O O Hf O O O Hf O Hf O O Hf O Ta O Ta O Ta O Ta O O O O O O", "tags": "11100011111001000110111001011001110001011000001100101011000001110010000121212211121221122211111221212111221211112122221122111122221211222222112111111111111111", "positions_angstrom": [[4.344, 8.884, 15.755], [4.49, 2.182, 10.56], [6.672, 6.992, 9.063], [1.159, 3.825, 5.884], [6.919, 7.622, 5.9], [6.469, 1.469, 6.121], [9.995, 4.321, 9.835], [8.393, 4.497, 10.233], [1.821, 9.576, 16.873], [8.112, 0.91, 11.089], [7.638, 5.77, 9.556], [8.874, 3.632, 6.209], [10.361, 4.846, 8.385], [9.234, 1.651, 15.262], [3.841, 4.795, 5.688], [1.033, 4.197, 7.471], [7.846, 0.888, 6.799], [7.384, 1.517, 9.77], [3.328, 10.08, 10.081], [4.77, 3.497, 5.289], [4.579, 8.155, 17.203], [-0.031, 0.922, 10.308], [10.018, 10.392, 12.698], [8.081, 8.376, 6.784], [1.217, 0.791, 8.121], [5.551, 5.776, 15.402], [1.856, 8.238, 7.302], [-0.078, 1.695, 16.433], [0.677, 10.365, 9.338], [8.982, 2.022, 6.503], [10.392, 9.069, 8.753], [5.375, 7.863, 13.01], [5.796, 7.351, 10.384], [3.872, 3.792, 14.429], [2.26, 1.358, 7.018], [3.602, 4.779, 7.287], [3.718, 9.927, 8.511], [9.624, 1.092, 11.68], [2.317, 4.683, 5.096], [7.714, 3.111, 9.767], [9.735, 4.129, 12.795], [7.567, 8.204, 8.343], [1.594, 2.268, 5.869], [10.159, 4.002, 5.258], [4.715, 6.122, 5.366], [6.066, 3.047, 6.172], [6.156, 7.777, 17.048], [5.78, 1.421, 9.957], [0.318, 7.854, 7.777], [0.245, 6.421, 8.551], [1.953, 9.996, 13.821], [8.157, 9.908, 6.242], [0.671, 4.968, 12.546], [4.162, 3.597, 8.229], [9.906, 2.545, 12.377], [4.738, 7.794, 11.541], [7.372, 3.883, 5.648], [3.384, 2.216, 7.83], [7.768, 0.681, 8.384], [3.17, 9.232, 7.135], [5.41, 7.195, 6.376], [4.167, 3.623, 9.835], [8.567, 4.729, 11.819], [0.464, 9.407, 13.591], [5.585, 6.609, 7.891], [2.811, 0.039, 6.242], [1.806, 9.591, 10.222], [9.612, 7.793, 6.656], [8.996, 4.578, 7.532], [4.389, 8.449, 6.444], [5.712, 3.369, 7.744], [3.274, 1.15, 10.428], [3.762, 0.213, 22.334], [0.736, 7.961, 12.774], [5.234, 0.214, 20.949], [2.426, 10.504, 18.641], [2.47, 8.97, 22.706], [7.755, 7.212, 20.754], [8.061, 4.539, 16.676], [9.068, 8.914, 18.583], [3.532, 5.143, 15.798], [7.758, 3.713, 20.756], [6.492, 4.069, 13.476], [3.762, 3.713, 22.336], [6.346, 5.466, 21.24], [6.667, 9.063, 19.175], [2.88, 10.588, 15.459], [5.23, 7.214, 20.947], [-0.337, 1.963, 22.757], [-0.337, 8.964, 22.759], [1.932, 3.611, 18.149], [6.748, 5.524, 19.086], [7.997, 3.839, 18.708], [3.842, 8.778, 18.524], [1.665, 5.356, 19.099], [2.509, 0.214, 20.748], [4.91, 8.962, 22.762], [1.431, 1.488, 15.875], [9.014, 3.713, 22.337], [1.564, 1.811, 19.002], [1.096, 5.468, 21.235], [9.906, 0.379, 17.306], [9.485, 5.212, 18.717], [8.734, 2.029, 18.957], [1.1, 1.965, 21.233], [-0.022, 7.216, 20.944], [7.706, 6.667, 14.366], [6.35, 1.963, 21.242], [6.863, 0.625, 17.022], [6.798, 1.363, 13.544], [5.258, 2.08, 17.258], [2.268, 7.224, 18.627], [5.234, 3.714, 20.95], [0.847, 7.062, 17.233], [1.098, 8.966, 21.232], [-0.017, 0.215, 20.943], [-0.339, 5.465, 22.759], [4.908, 5.465, 22.762], [1.222, 8.907, 19.158], [10.064, 5.411, 16.885], [9.012, 7.214, 22.336], [7.76, 0.207, 20.756], [6.417, 2.763, 15.674], [10.242, 9.05, 14.976], [-0.034, 3.152, 17.195], [-0.18, 8.782, 16.955], [2.507, 3.716, 20.752], [9.017, 0.211, 22.336], [7.721, 5.466, 22.71], [7.723, 1.966, 22.711], [8.092, 10.694, 18.669], [2.467, 5.47, 22.706], [1.642, 4.788, 16.467], [3.718, 6.722, 17.232], [6.348, 8.964, 21.24], [2.503, 7.223, 20.75], [-0.018, 3.716, 20.944], [2.471, 1.966, 22.705], [3.759, 7.216, 22.335], [4.911, 1.963, 22.762], [6.215, 7.894, 14.804], [6.168, 2.361, 18.94], [7.721, 8.963, 22.712], [7.618, 7.364, 18.541], [9.239, 4.431, 14.312], [7.298, 4.941, 14.926], [3.821, 3.645, 17.335], [1.834, 6.472, 12.721], [7.333, 9.551, 14.903], [5.243, 2.634, 13.85], [2.566, 6.356, 14.35], [7.503, 0.898, 15.174], [8.891, 7.133, 16.845], [3.356, 6.839, 11.617], [3.809, 0.763, 17.457], [4.619, 2.488, 12.109], [4.494, 1.217, 14.982], [4.261, 9.278, 11.097]]}, "run_times": ["melt and quench of 2 cells with the learned potential PET-MAD, 64 runs (158 atoms): 1,997 to 5,531 s each on 4 vCPUs (AMD EPYC, Intel Xeon).", "r²SCAN relaxation, 128 runs (158 atoms): 118 to 1,079 s each on 16 vCPUs (AMD EPYC, Intel Xeon).", "HSE06 single point, 4 runs (158 atoms): 459 to 984 s each on 16 vCPUs (AMD EPYC, Intel Xeon)."]}